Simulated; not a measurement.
{"formula": "PdRuF6", "space_group": "R-3", "property": "lattice thermal conductivity", "of": {"temperature_K": 600}, "method": {"name": "the phonons' Boltzmann equation with three-phonon, four-phonon and isotope scattering but none by spins, and wave-like tunnelling between branches, on forces from r²SCAN", "program": "The DFT code, phono3py 4.13 and FourPhonon 1.3, with our own scripts for the force constants", "known_error": "Our test against measurement left out runs that failed such a check."}, "notes": ["The crystal is taken as perfectly ordered, and any mixing of its elements on one kind of site, as in a solid solution, would usually lower the conductivity, and greatly if their masses differ widely.", "Wavevectors q are in the reciprocal axes of the conventional cell.", "The remaining notes are on the crystal's structure and ground state.", "r²SCAN can choose the wrong magnetic order, or give one to a crystal that really has none."], "caution": "Some of these results are doubtful; see the notes after them.", "structure": {"cell": {"a": 5.048, "c": 14.259}, "sites": [["Pd", "3a", 0, 0, 0], ["Ru", "3b", 0, 0, 0.5], ["F", "18f", -0.0066, 0.3052, 0.579]], "relaxed_in": "r²SCAN", "starting_structure": "a calculated one, made by putting other elements into a structure from the Materials Project or the Crystallography Open Database and relaxing it with the learned potential PET-OMat"}, "values": {"conductivity_W_per_m_K": null}, "ground_state": {"method": "r²SCAN", "program": "dft", "energy_above_hull_meV_per_atom": 0, "magnetic_order": "antiferromagnetic", "kind_of_order_is_decided_in_this_method": false}, "notes_on_the_results": {"notes": ["The conductivity isn't settled, since the fitted force constants miss the cubic forces by 29.3%, where the limit is 25%. That is a failure of the fit, which in a magnet or a metal can come of the electrons changing their state as the atoms move.", "The solution itself came to 3.02 W/(m K), as a mean over directions. That and the figures below may be far off, and count as no values. The force constants were fitted to the forces in 84 randomly displaced supercells, with Born charges found by perturbation theory with PBEsol+U, on the crystal as relaxed in that, with a U of 3.5 eV on Pd and 3.5 eV on Ru.", "By direction, the solution came to 2.74 W/(m K) in the plane of a and b, and 3.59 along c.", "The forces are those of the antiferromagnetic state that was calculated, at 0 K. Its spins then have less symmetry than the crystal, so the fit averages the force constants over their domains, and misses the harmonic forces by 3.2%. Heat that the spins carry is left out, and so is their scattering of phonons. That scattering would lower the lattice's part, above all where the spins are disordered. In our test at 300 K, MnF₂, MnO and MnTe, and NiO and Fe₂O₃ with a U, came out at 0.7 to 1.4 times their measured conductivities, but Cr₂O₃ at 3.4 times.", "The heat capacity is 3.01 MJ/(m³ K). In displacements as large as classical thermal motion's, the cubic forces are 28% of the harmonic ones. The strongest bonds set that figure, which says little of a loosely held atom. Over all the modes, most of which carry little heat, the phonons' widths are on average 7.1% of their frequencies. Four-phonon collisions make 23% of the scattering of those that carry the heat.", "Half of the heat is carried by phonons below 52 cm⁻¹, and nine tenths below 117, in a spectrum that reaches 635 and whose widest gap runs from 365 to 438. Half is carried by free paths of over 11 nm, in modes that hold 1.7% of the heat capacity. Half is carried by phonons that are faster than 2.8 km/s, and half by those that live longer than 3.8 ps. These medians follow whichever modes still carry the heat, so more scattering can raise them.", "By frequency, in steps of 20 cm⁻¹ from zero, the shares of the heat are 15, 20, 26, 21, 6, 2, 2 and 2%, with 5% above 160. By branch, counted from the lowest at each wavevector, the first 6 carry 37, 33, 17, 2, 2 and 2%, and the other 18 together 6%.", "These are the 8 modes with the largest shares of the heat on this mesh of 1,089 wavevectors, each with its number of equivalent wavevectors, its frequency, speed and lifetime, and their joint share: branch 2 at q = (1/11, 0, 0), ×6, 19 cm⁻¹, 4.0 km/s, 24 ps, 5.3%; branch 1 at q = (1/11, 0, 0), ×6, 14 cm⁻¹, 3.2 km/s, 32 ps, 4.5%; branch 3 at q = (1/11, 0, 0), ×6, 26 cm⁻¹, 4.5 km/s, 9.8 ps, 2.8%; branch 2 at q = (0, 1/11, 1/3), ×6, 18 cm⁻¹, 2.7 km/s, 18 ps, 1.8%; branch 1 at q = (1/11, 0, 1/3), ×6, 15 cm⁻¹, 1.9 km/s, 25 ps, 1.2%; branch 1 at q = (1/11, 1/11, 0), ×6, 20 cm⁻¹, 2.0 km/s, 28 ps, 1.2%; branch 1 at q = (2/11, 0, 0), ×6, 27 cm⁻¹, 3.1 km/s, 11 ps, 1.2%; branch 1 at q = (0, 1/11, 1/3), ×6, 17 cm⁻¹, 2.1 km/s, 18 ps, 1.1%. The modes nearest Γ also stand for the longer waves that the mesh misses, so their shares, and those of the lowest frequencies, depend on the mesh. The four-phonon rates are sampled at random, so the lifetime and share of a mode that is scattered mostly that way can be far off.", "It would be 27% higher without four-phonon scattering, the same with one isotope of each element, and the same by relaxation times, which treat every collision as resisting the flow. Tunnelling between modes gives 14% of it, or 0.43 W/(m K), which is left out of the shares of the heat above. Our own correction for the longest sound waves, which phono3py's mesh samples poorly, gives 8% of the conductivity. In grains of 100 nm, whose walls scatter every phonon, it is 2.59 W/(m K), or 86% as much. That includes 0.43 W/(m K) of tunnelling, which was calculated again with the walls' scattering added to the modes' widths. Of the heat in those grains, tunnelling aside, half is carried below 57 cm⁻¹ and nine tenths below 132, and the lowest three branches carry 86%. With tunnelling, the conductivity within such a grain is 2.33 W/(m K) along a, 2.33 along b and 3.10 along c. Tunnelling isn't calculated again for the mean values without four-phonon scattering and with one isotope of each element, but is held at 0.43 W/(m K).", "By the fitted force constants, the lowest optical mode at Γ is 133 cm⁻¹, with 100% of its kinetic energy on F; and the lowest mode of the waves that double the cell, at q = (0, 1/2, 1), is 63 cm⁻¹, with 41% of its kinetic energy on Pd, 33% on Ru and 27% on F. A mode can be low because its atoms are heavy, so these shares needn't show which atom is held most loosely.", "At 600 K its phonons are strongly damped. Heat then also shifts their frequencies, which is left out, and can change the value by a third or more.", "A separate calculation of its harmonic spectrum, by frozen waves, found no imaginary mode at its own wavevectors.", "The remaining notes are on the crystal's structure and ground state.", "The magnetic order is undecided, since the states that were compared may fill their orbitals differently.", "In its magnetic order, a distortion strains the crystal by up to 0.4% and shifts atoms by up to 0.02 Å, which is averaged out in the structure that is given.", "Without a U, the gap in r²SCAN of a compound with moments on an open d shell can be several times too narrow.", "The ground state leaves out spin–orbit coupling, which is strong on Ru, and can change or remove the moments, and with them the order and any gap."]}, "run_times": {"this_property": ["Drawing of randomly displaced supercells: 3 s on 4 vCPUs (AMD EPYC).", "r²SCAN single point, 88 runs (spin-polarised): from 29 s (48 atoms, 12 k-points) to 7.5 min (80 atoms, 18 k-points) on 16 vCPUs, summing to 2.0 h.", "PBEsol+U single point, 4 runs (16 atoms, spin-polarised): from 7 s (24 k-points, light settings) to 14 s (48 k-points) on 4 vCPUs (AMD EPYC), summing to 43 s.", "PBEsol+U single point (16 atoms, 192 k-points, spin-polarised): 19 s on 16 vCPUs (AMD EPYC).", "PBEsol+U search for the lowest filling of the orbitals, 2 runs (16 atoms, 12 k-points, spin-polarised, light settings): 4 to 31 s each on 4 vCPUs (AMD EPYC).", "PBEsol+U relaxation (16 atoms, 48 k-points, spin-polarised, 5 steps): 14 s on 16 vCPUs (AMD EPYC).", "PBEsol+U single point with band energies, 2 runs (16 atoms, 192 k-points, spin-polarised): 16 s (bands at 28 k-points) and 24 s (bands at 132 k-points) on 16 vCPUs (AMD EPYC).", "PBEsol+U DFPT permittivity and Born charges with their ground state (16 atoms, 72 k-points, further k-points of its own for the field's response, spin-polarised): 57 s on 16 vCPUs (AMD EPYC).", "phono3py and FourPhonon, phonon Boltzmann transport with three-phonon scattering and randomly sampled four-phonon processes, after a fit of force constants to given forces (8 atoms, 1,089 three-phonon q-points): 3.5 min on 16 vCPUs (Intel Xeon).", "Together these used 33 vCPU-hours."]}}